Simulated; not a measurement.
{"formula": "BaCO3", "space_group": "Pmmn", "property": "point defect", "of": {"defect": "S on O's site", "site": ["O", "4e", 0.25, 0.5486, 0.6342]}, "method": {"name": "HSE06 supercell at one k-point, with the atoms held where r²SCAN left them after a search in PBEsol, and corrected for its size", "program": "VASP 6.6.1, with our DFT code for the band gap and the permittivities, and pydefect 0.10.1 for the correction"}, "notes": ["An electron that might trap itself beside it wasn't sought. Only the nearest neighbours are listed, so longer bonds may be left out.", "The remaining notes are on the crystal's structure and ground state.", "The gap in r²SCAN is typically 20 to 30% too narrow, by our tests."], "caution": "Some of these results are doubtful; see the notes after them.", "values": {"host_band_gap_eV": 6.47, "stable_charges": null, "transition_levels": [{"charges": "+1/0", "above_valence_band_eV": 0.66, "below_conduction_band_eV": 5.81}, {"charges": "0/-1", "above_valence_band_eV": null, "below_conduction_band_eV": null}, {"charges": "-1/-2", "above_valence_band_eV": null, "below_conduction_band_eV": null}]}, "structure": {"origin_choice": 2, "cell": {"a": 5.188, "b": 5.539, "c": 4.627}, "sites": [["Ba", "2a", 0.25, 0.25, 0.1226], ["C", "2b", 0.25, 0.75, 0.4952], ["O", "2b", 0.25, 0.75, 0.216], ["O", "4e", 0.25, 0.5486, 0.6342]], "relaxed_in": "r²SCAN", "starting_structure": "a calculated one from the Materials Cloud three-dimensional crystals database, as copied in the data set Massive Atomic Diversity"}, "ground_state": {"method": "r²SCAN", "program": "our DFT code", "energy_above_hull_meV_per_atom": 47, "magnetic_order": "none"}, "notes_on_the_results": {"notes": ["Charges from +2 to −2 were calculated, in a supercell of 80 atoms whose images lie 10.8 Å apart. There, at one mean-value k-point, away from Γ, VASP relaxed 16 defect structures with PBEsol, and then, with r²SCAN, the best at each charge that the defect held. A relaxation stops, often at its first step in the second functional, once it is predicted to gain under 4 meV more in the first or 8 meV in the second, and that gain is counted. One that runs out of steps may have up to 50 meV left. The size correction (after Kumagai and Oba) uses a static permittivity of 10.7 to 15.8 by axis. Of two sites it is on the one that is lowest at a charge of 0, by 0.07 eV in PBEsol. Its other charges were started only there, and on another site its levels may differ.", "VASP then ran HSE06 on four of the defect's structures and on the perfect cell, with the atoms held. Those are the states that were stable in r²SCAN or might become so, and the hybrid hasn't tested any other charge. The valence-band top is the perfect cell's highest level, moved by r²SCAN's step from its k-point to the true top, and the gap of 6.5 eV is HSE06's by our DFT code.", "The study in r²SCAN has these doubts. At a charge of −1, but for the move of the conduction-band bottom to HSE06's, electrons are bound hardly more deeply than in the perfect crystal, if at all, and may lie on the host. So that charge isn't counted. Whether a charge more negative than 0 is stable isn't known, since that turns on an energy that this method can't give. The hybrid ran only on its structures, so a level beside a charge of −1 isn't settled here either.", "As the Fermi level rises through the gap, the defect's charge seems to go from +1 to 0, then −1, then −2. (+1/0) lies 0.66 eV above the valence-band top and 5.81 eV below the conduction-band bottom. (0/−1) isn't settled, and came out 5.30 eV above the valence-band top and 1.17 eV below the conduction-band bottom. (−1/−2) isn't settled, and came out 5.51 eV above the valence-band top and 0.96 eV below the conduction-band bottom.", "Counting from the valence-band top, the study from r²SCAN's energies, in the same gap, has (+1/0) at 0.87 eV; (0/−1) at 5.19 eV; (−1/−2) at 5.47 eV. Not all of that study's levels are settled.", "At a charge of 0, it has 1 C at 1.71 Å, where O had 1 C at 1.29 Å. At a charge of −1, with one unpaired electron and 51% of the atoms' spin on one C, it has 1 C at 1.77 Å, where O had 1 C at 1.29 Å, and lies 0.3 Å off the site. At a charge of +1, with one unpaired electron and 62% of the atoms' spin on one S, it has 1 C at 1.73 Å, where O had 1 C at 1.29 Å. At a charge of −2, it has 1 C at 1.93 Å and 1 Ba at 2.83 Å, where O had 1 C at 1.29 Å and 1 Ba at 2.80 Å, and lies 0.3 Å off the site.", "In the study in r²SCAN, the last hole at a charge of +1 is bound hardly more deeply, if at all, than one that traps itself in the perfect crystal, which gains 0.76 eV with its self-interaction avoided. So it may belong or pass to the host, and that charge may not be stable. HSE06 often makes so wide a gap too narrow, by a few tenths of an eV or, in the widest, by over 2 eV, so levels may lie further from one edge or both than is given, and one just inside the true gap may be missed.", "The remaining notes are on the crystal's structure and ground state.", "The crystal lies 47 meV per atom above another structure of this formula, a measured one (COD 9013804) in space group Pnma."], "on_the_method": {"known_error": "This sort of defect wasn't checked systematically, but donors' levels deeper than 0.1 eV were 0.3 eV from measured ones on average, and anion vacancies' 0.5 eV."}}, "run_times": {"this_property": ["Our DFT code, r²SCAN single point (10 atoms, 72 k-points): 6 s on 4 vCPUs (AMD EPYC).", "Our DFT code, HSE06 single point with band energies (10 atoms, 36 k-points, bands at 4 k-points): 25 s on 16 vCPUs (AMD EPYC).", "Our DFT code, r²SCAN single point with band energies (10 atoms, 192 k-points, bands at 4 k-points): 10 s on 4 vCPUs (AMD EPYC).", "Our DFT code, r²SCAN DFPT Γ-point phonons, permittivity and Born charges with their ground state (10 atoms, 72 k-points, further k-points of its own for the field's response): 20 s on 16 vCPUs (AMD EPYC).", "pydefect, finite-size charge corrections, 19 runs: 2 to 3 s each on 4 vCPUs (AMD EPYC), summing to 44 s.", "Its runs, timed or not, include those on the perfect crystal, and the semilocal search for the defect's structures."]}}